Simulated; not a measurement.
{"formula": "Mn2Pt3Al", "space_group": "Cmmm", "property": "magnetic ground state among collinear orders", "method": {"name": "r²SCAN", "program": "dft", "known_error": "On metals of V to Ni other than oxides and halides in our tests, it told rightly whether a magnet has a net moment or is an antiferromagnet in 82 of 96, made strong magnets' net moments 14% too large on average, and gave moments to 13 of 22 that have no magnetic order. Its competing phases and elements may have used any of our builds. Put on one zero, their energies agreed within 0.13 meV per atom in nine of ten, but about one magnetic run in fifty ended in another state."}, "notes": ["The moments are spins alone, and a site's is that within a sphere whose radius is about 0.4 of its atom's shortest bond.", "A label such as Mn1 counts that element's sites, in the structure's order.", "The values with spin–orbit coupling rest on a further run, with no atom moved and the spins started along c. All the others leave it out.", "Plain r²SCAN's moments in the antiferromagnetic metals that we tested were about right where the measured ones are large, but 1 to 2 μB too high where those are about 2 μB or less. Plain r²SCAN also gives moments, small or large, to many metals that have no magnetic order.", "r²SCAN's large moments on Mn made several metals' volumes over 5% too large in our tests."], "caution": "Some of these results are doubtful; see the notes after them.", "structure": {"cell": {"a": 4.03, "b": 12.12, "c": 7.186}, "sites": [["Mn", "2a", 0, 0, 0], ["Mn", "2d", 0, 0, 0.5], ["Mn", "4i", 0, 0.3331, 0], ["Pt", "4l", 0, 0.5, 0.2556], ["Pt", "8n", 0, 0.1682, 0.2629], ["Al", "4j", 0, 0.3359, 0.5]], "relaxed_in": "r²SCAN", "starting_structure": "a calculated one from the Alexandria database"}, "values": {"magnetic_order": "antiferromagnetic", "kind_of_order_is_decided_in_this_method": true, "net_moment_μB_per_formula_unit": 0.0, "site_moments_μB": {"Mn1": [4.09, -4.09], "Mn2": [4.01, -4.01], "Mn3": [4.07, -4.07], "Pt1": [0.11, -0.11, 0.08, -0.08], "Pt2": [0.05, -0.05]}, "with_spin_orbit": {"sizes_of_spin_moments_μB": {"Mn": 4.05}}, "without_it_on_the_same_k_points": {"sizes_of_spin_moments_μB": {"Mn": 4.06}}, "list_of_orders": [{"order": "the ground state's order (spins opposed in all of the Mn3–Mn3 pairs at 2.87 Å, all of the Mn1–Mn3 pairs at 2.88 Å and half of the Mn1–Mn2 pairs at 3.55 Å)", "energy_meV_per_magnetic_atom": -75}, {"order": "spins opposed in half of the Mn3–Mn3 pairs at 2.87 Å, half of the Mn1–Mn3 pairs at 2.88 Å and none of the Mn1–Mn2 pairs at 3.55 Å", "energy_meV_per_magnetic_atom": -57}, {"order": "spins opposed in all of the Mn3–Mn3 pairs at 2.87 Å, all of the Mn1–Mn3 pairs at 2.88 Å and all of the Mn1–Mn2 pairs at 3.55 Å", "energy_meV_per_magnetic_atom": -57}, {"order": "parallel spins", "energy_meV_per_magnetic_atom": 0}]}, "ground_state": {"method": "r²SCAN", "program": "dft", "energy_above_hull_meV_per_atom": 11}, "notes_on_the_results": {"notes": ["By their coarse meshes of k-points, the list's energies can be several meV off.", "Spins are opposed in all of the Mn3–Mn3 pairs at 2.85 Å and in all of the Mn1–Mn3 pairs at 2.86 Å.", "This is the lowest state found from 20 collinear starts. The list's distances and energies, per Mn, are from rougher runs with fewer k-points, on the structure relaxed from parallel spins. With the two compared states relaxed and with the full k-points, this state lies 83 meV per Mn below parallel spins. The list leaves out further states, from −51 up."]}}